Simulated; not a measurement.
{"formula": "PtGaGe", "space_group": "F-43m", "property": "plasma frequency and Fermi velocity", "method": {"name": "r²SCAN", "program": "The DFT code and BoltzTraP2 26.3.1", "known_error": "In our tests on 28 metals, its plasma frequencies missed the measured ones by 13% in the median and were mostly too high, most of all in the magnets Fe and FeSn, at 1.7 and 2.6 times the measured."}, "notes": ["BoltzTraP2 interpolated the bands from 145 irreducible k-points. The sums over the Fermi surface are at 300 K, without spin–orbit coupling. The plasma frequency is Drude's, unscreened. All electrons are taken to have one mean free path λ, which isn't calculated. Correlations that make electrons heavier are left out."], "values": {"plasma_frequency_eV": 7.06, "rms_fermi_velocity_1e5_m_per_s": 10.4, "resistivity_times_mean_free_path_1e-16_ohm_m2": 10.7}, "structure": {"cell": {"a": 5.967}, "sites": [["Pt", "4a", 0, 0, 0], ["Ga", "4c", 0.25, 0.25, 0.25], ["Ge", "4d", 0.75, 0.75, 0.75]], "relaxed_in": "r²SCAN", "starting_structure": "a calculated one from the Open Quantum Materials Database"}, "ground_state": {"method": "r²SCAN", "program": "dft", "energy_above_hull_meV_per_atom": 0, "magnetic_order": "none"}, "notes_on_the_results": {"notes": ["On their own k-mesh, these sums have 0.31 states per eV and atom at the Fermi level."]}, "run_times": {"this_property": ["r²SCAN single point with band energies, 3 runs (3 atoms, 1,024 k-points): from 8 s (bands at 56 k-points) to 13 s (bands at 320 k-points) on 4 vCPUs (AMD EPYC), summing to 30 s.", "BoltzTraP2, band interpolation and Boltzmann transport, 2 runs (3 atoms, 3 bands): 6 s (145 irreducible k-points) and 7 s (56 irreducible k-points) on 4 vCPUs (AMD EPYC).", "Together these used 2.9 vCPU-minutes."]}}